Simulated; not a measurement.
{"formula": "YRu2P2", "space_group": "I4/mmm", "property": "phonon-limited electrical resistivity", "method": {"name": "Harmonic phonons and their coupling to the electrons by linear response in r²SCAN, without spin–orbit coupling, and then the Boltzmann equation, whose result our own script scales to the converged plasma energy", "program": "dft", "known_error": "In our tests it gave 0.35 to 1.6 times the measured resistivities of 37 compounds, and typically 0.85 times."}, "notes": ["The mesh of phonons stands for a supercell 11 Å wide. The electrons' smearing of 0.4 eV, with which the phonons were calculated, can hide a weak charge-density wave. For the sums over the Fermi surface, the phonons and their coupling were interpolated onto a much denser mesh.", "The resistivity that is given without an axis is the inverse of the conductivity's mean over directions, the mean free path is a mean too, and the plasma energy a root mean square.", "In our tests on 20 superconductors, λ in r²SCAN was typically 1.5 times the value inferred from experiment."], "caution": "Some of these results are doubtful; see the notes after them.", "values": {"resistivity_300K_microohm_cm": 21, "resistivity_by_axis_300K_microohm_cm": {"a": 31, "c": 13}, "resistivity_rise_300K_percent_per_K": 0.39, "resistivity_77K_microohm_cm": 2.6, "resistivity_of_8nm_wire_along_best_of_three_axes_300K_microohm_cm": 23, "current_weighted_mean_free_path_300K_nm": 8.7, "drude_lifetime_300K_fs": 12, "electronic_thermal_conductivity_by_wiedemann_franz_300K_W_per_m_K": 35, "plasma_energy_eV": 4.3, "plasma_energy_by_axis_eV": {"a": 3.7, "c": 5.4}, "root_mean_square_fermi_speed_1e6_m_per_s": 0.54, "states_of_both_spins_at_fermi_level_per_eV_per_atom": 0.38, "electron_phonon_coupling_lambda": 0.4, "transport_electron_phonon_coupling": 0.36, "phonon_energy_below_which_half_of_the_transport_coupling_lies_meV": 19, "phonon_energy_below_which_half_of_the_resistivity_at_77K_lies_meV": 16}, "structure": {"cell": {"a": 4.032, "c": 9.569}, "sites": [["Y", "2a", 0, 0, 0], ["Ru", "4d", 0, 0.5, 0.25], ["P", "4e", 0, 0, 0.3739]], "relaxed_in": "r²SCAN", "starting_structure": "a calculated one from the Materials Project"}, "ground_state": {"method": "r²SCAN", "program": "dft", "energy_above_hull_meV_per_atom": 0, "magnetic_order": "none"}, "notes_on_the_results": {"notes": ["In μΩ cm, the resistivity is 1207 times the transport coupling, λ_tr, over the square of the plasma energy in eV, times 0.92 for how fully 300 K excites the phonons, and times 0.99 for the rest: the current favours the states that scatter least, and the bands change within kT of the Fermi level. The rise with temperature and the value at 77 K are by Ziman's formula, which at 77 K lay 10 to 80% above the full Boltzmann equation in our tests.", "The wire is a square one along c, the best of three directions at right angles, whose walls scatter every electron diffusely. Wires in other directions may differ: in our two tests on cubic metals, they gave up to 7% more in NiAl, and about twice as much in ReO₃.", "The mean free path isn't scaled to the converged plasma energy, and its convergence with the mesh for the Fermi surface wasn't checked. With an eighth of the points on the mesh for the Fermi surface, the resistivity comes out within 1%, and the wire's differs by 2%. The full mesh's density of states is within 3% of the converged one. The phonons' own mesh wasn't refined. At q = (0.5, 0, 0.5) in the reciprocal axes of the cell that is given, where a distortion would double the primitive cell, the phonons are merely interpolated, so an instability there could be missed."]}, "run_times": {"this_property": ["r²SCAN single point, 2 runs (5 atoms): 5 s (128 k-points) and 7 s (1,152 k-points) on 4 vCPUs (AMD EPYC).", "r²SCAN relaxation (5 atoms, 512 k-points, 4 steps): 11 s on 4 vCPUs (AMD EPYC).", "r²SCAN DFPT electron–phonon coupling with its ground state, Boltzmann resistivity and Eliashberg equations (5 atoms, 432 k-points, 16-point q-mesh, 8,192-point fine k- and q-mesh): 29 min on 16 vCPUs (AMD EPYC).", "Together these used 7.8 vCPU-hours."]}}